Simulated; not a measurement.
{"formula": "Rb3UNp3S8", "space_group": "R-3m", "property": "effective masses", "method": {"name": "r²SCAN+rVV10 without spin–orbit coupling or phonons, as the bare bands' conductivity masses, averaged over each edge's carriers at 300 K", "program": "The DFT code and BoltzTraP2 26.3.1", "known_error": "We have no test on magnets or on bands as narrow as its electrons', whose masses depend strongly on the functional, and whose real carriers often hop as small polarons."}, "notes": ["A carrier's mass is the harmonic mean over directions.", "The distance to the next band is the least at one k-point, among the states within 0.1 eV of the edge.", "A density-of-states mass is that of one band with both spins which would hold as many carriers.", "Spin–orbit coupling splits a degenerate valence top, and can make the holes' density-of-states mass lighter.", "The moments are held in their order, which a real crystal may have lost at 300 K. Another order, even of nearly the same energy, can halve or double a heavy mass.", "Values are capped at 50 mₑ. A heavier mass is only rough, and the interpolation's noise can make it far too light.", "In reality an actinide's 5f bands are much changed by spin–orbit coupling and by correlation, which are left out, so the figures for any edge that is made of them are only a rough guide.", "Coordinates of k are in the reciprocal axes of the conventional cell.", "The remaining notes are on the crystal's structure and ground state.", "A partly filled 5f shell has several states in r²SCAN, and a calculation can end in one that is up to 0.1 eV per atom above the lowest, with another gap and another ranking of the magnetic orders.", "The ground state's moments on uranium and neptunium are the spins alone, without the orbital moments that spin–orbit coupling brings. The real moments on uranium and neptunium, and their order, may be quite different, or they may vanish.", "r²SCAN puts the filled 5f levels of uranium and neptunium too high and the empty ones too low, so the real gap may be much wider than r²SCAN's.", "With spin–orbit coupling a gap in r²SCAN+rVV10 is usually too narrow, so it needn't be nearer the real one than the gap without.", "r²SCAN+rVV10 can choose the wrong magnetic order, or give one to a crystal that really has none."], "caution": "Some of these results are doubtful; see the notes after them.", "values": {"electron_mass_mₑ": 9.0, "electron_masses_by_direction_mₑ": {"in the ab plane": 6.0, "along c": "over 50"}, "electron_density_of_states_mass_mₑ": 9.1, "effective_density_of_conduction_states_at_300_K_per_cm3": 6.9e+20, "conduction_bottom_at": "near k = (0.33, 0.33, 0)", "distance_to_the_next_conduction_band_of_its_spin_eV": 0.16, "distance_to_the_conduction_bottom_of_the_other_spin_eV": 0.99, "hole_mass_mₑ": 1.3, "hole_masses_by_direction_mₑ": {"in the ab plane": 0.87, "along c": 25}, "hole_density_of_states_mass_mₑ": 1.8, "effective_density_of_valence_states_at_300_K_per_cm3": 6.2e+19, "valence_top_at": "Γ", "distance_to_the_next_valence_band_of_its_spin_eV": 0.0, "distance_to_the_valence_top_of_the_other_spin_eV": 2.25}, "structure": {"cell": {"a": 8.26, "c": 22.983}, "sites": [["Rb", "9d", 0.5, 0, 0.5], ["U", "3a", 0, 0, 0], ["Np", "9e", 0.5, 0, 0], ["S", "6c", 0, 0, 0.2683], ["S", "18h", 0.1629, 0.8371, 0.0631]], "relaxed_in": "r²SCAN+rVV10", "starting_structure": "a calculated one from the Alexandria database"}, "ground_state": {"method": "r²SCAN+rVV10", "program": "dft", "energy_above_hull_meV_per_atom": 14, "magnetic_order": "ferromagnetic", "kind_of_order_is_decided_in_this_method": false}, "notes_on_the_results": {"notes": ["Spin–orbit coupling, which is left out, takes much of r²SCAN+rVV10's gap, so the real masses may be far from these, and even several times lighter.", "Electrons, whose edge lies at a point near k = (0.33, 0.33, 0): 6.02 mₑ in the ab plane and 4400 along c, with a harmonic mean of 9.02. Their density-of-states mass, that of one band with both spins which would hold as many carriers as all their valleys do, is 9.07 mₑ. At the edge's own wavevector, the next band of its spin lies 0.39 eV higher. Among the states within 0.1 eV of the edge, that vertical distance falls to about 0.16 eV. The other spin's edge lies about 0.99 eV higher.", "Two bands of one spin meet at the valence top, to within 5 meV.", "HSE06 puts the conduction bottom at Γ, so the electrons' masses may differ from these.", "The gap of these bands, 0.13 eV, is well under HSE06's, 1.35, so their edges may be other states than the real ones, or have other shapes.", "The remaining notes are on the crystal's structure and ground state.", "The magnetic order is undecided, since the lowest states are too close to rank with confidence.", "The magnetic order is in doubt, since the runs that ranked the orders may have filled the orbitals differently."]}, "run_times": {"this_property": ["r²SCAN+rVV10 single point with band energies, 5 runs (15 atoms, 108 k-points, spin-polarised): from 3.9 min (bands at 19 k-points) to 8.8 min (bands at 320 k-points) on 16 vCPUs, summing to 28 min.", "BoltzTraP2, band interpolation and Boltzmann transport (15 atoms, 9 bands, 365 irreducible k-points): 4 s on 4 vCPUs (Intel Xeon).", "Together these used 7.5 vCPU-hours."]}}